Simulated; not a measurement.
{"formula": "SrPdIO6", "space_group": "C2", "property": "relaxed structure and formation energy", "method": {"name": "r²SCAN", "program": "dft", "known_error": "On oxides and halides in our tests, it missed measured formation enthalpies by 0.07 eV per atom and volumes by 1% on average. Its competing phases and elements may have used any of our builds. Put on one zero, their energies agreed within 0.13 meV per atom in nine of ten, but about one magnetic run in fifty ended in another state."}, "notes": ["The values with spin–orbit coupling rest on a further run, with no atom moved and the spins started along c. All the others leave it out.", "The hull is built from a list of measured and predicted phases of these elements, in the same method. Most of those were relaxed by a learned potential and then loosely by DFT, which in a few left the potential's cell as it was.", "In our tests the cohesive energies of 22 transition metals missed by 0.4 eV per atom on average, and a compound carries its elements' errors in proportion.", "A label such as O1 counts that element's sites, in the structure's order.", "Our list of phases has no other structure of this formula, so none was compared.", "Its gap is called direct or indirect in the zone of the magnetic cell, which is twice as large as the crystal's primitive cell and folds its bands.", "r²SCAN can choose the wrong magnetic order, or give one to a crystal that really has none."], "caution": "Some of these results are doubtful; see the notes after them.", "structure": {"cell": {"a": 5.38, "b": 9.026, "c": 5.326, "beta": 91.25}, "sites": [["Sr", "2a", 0, 0, 0], ["Pd", "2b", 0, 0.6708, 0.5], ["I", "2b", 0, 0.3367, 0.5], ["O", "4c", 0.1271, 0.4973, 0.7009], ["O", "4c", 0.1519, 0.2026, 0.7176], ["O", "4c", 0.2026, 0.8296, 0.6898]], "relaxed_in": "r²SCAN", "before_relaxation": {"source": "a calculated one from the Alexandria database", "space_group": "C2", "cell": {"a": 5.451, "b": 9.159, "c": 5.372, "beta": 91.18}, "sites": [["Sr", "2a", 0, 0, 0], ["Pd", "2b", 0, 0.6699, 0.5], ["I", "2b", 0, 0.336, 0.5], ["O", "4c", 0.1261, 0.4967, 0.7025], ["O", "4c", 0.1526, 0.2023, 0.7188], ["O", "4c", 0.2021, 0.8281, 0.6916]]}}, "values": {"formation_energy_eV_per_atom": -1.113, "energy_above_hull_meV_per_atom": 11, "cohesive_energy_eV_per_atom": 3.8, "band_gap_eV": 1.02, "gap_is_direct": false, "least_direct_gap_eV": 1.1, "density_g_per_cm3": 5.35, "volume_Å3_per_atom": 14.37, "magnetic_order": "antiferromagnetic", "kind_of_order_is_decided_in_this_method": true, "net_moment_μB_per_formula_unit": 0.0, "formation_energy_with_spin_orbit_eV_per_atom": -1.105, "band_gap_with_spin_orbit_eV": 1.0, "dimensions_of_bonding": 3, "is_polar": true, "nearest_neighbours_Å": {"I–O": 1.85, "Pd–O": 2.01, "Sr–O": 2.52}, "neighbours": {"Sr": "6 O (4 at 2.52 and 2 at 2.53 Å) [SrO₆ octahedron, angles 84 to 105°]", "Pd": "6 O (2 at 2.01, 2 at 2.05 and 2 at 2.24 Å) [PdO₆ octahedron, uneven bonds, angles 74 to 96°]", "I": "6 O (2 at 1.85, 2 at 1.91 and 2 at 1.92 Å) [IO₆ octahedron, angles 82 to 98°]", "O1": "1 I at 1.92 Å, 1 Pd at 2.01 Å (I–O–Pd 100°) and 1 Sr at 2.53 Å", "O2": "1 I at 1.85 Å, 1 Pd at 2.24 Å (I–O–Pd 97°) and 1 Sr at 2.52 Å", "O3": "1 I at 1.91 Å, 1 Pd at 2.05 Å (I–O–Pd 102°) and 1 Sr at 2.52 Å"}, "shortest_distances_of_other_pairs_Å": {"Sr–Pd": 3.99}, "lowest_mixture_of_other_formulas": [{"formula": "Sr(IO3)2", "space_group": "P-1", "share_of_atoms": 0.375, "formation_energy_eV_per_atom": -1.135}, {"formula": "PdO2", "space_group": "Pnnm", "share_of_atoms": 0.333, "formation_energy_eV_per_atom": -0.449, "structure_is_by_analogy": true}, {"formula": "Sr5I2O12", "space_group": "Pnma", "share_of_atoms": 0.264, "formation_energy_eV_per_atom": -2.079, "structure_is_by_analogy": true}, {"formula": "O2", "space_group": "C2/m", "share_of_atoms": 0.028, "formation_energy_eV_per_atom": -0.028, "structure_is_from": "the Materials Project"}], "energy_above_that_mixture_meV_per_atom": 11}, "notes_on_the_results": {"notes": ["DFT reaches this structure both by itself and after a learned potential has taken the relaxation's first steps. No distortion of lower symmetry was looked for, except any that an order of spins or orbitals brings, so the crystal may be unstable against one.", "Through its 6 O, Sr shares corners with 6 Pd and 6 I. Through its 6 O, Pd shares edges with 3 I, and corners with 6 Sr. Through its 6 O, I shares edges with 3 Pd, and corners with 6 Sr.", "The formation energy is relative to fcc Sr (ferromagnetic in r²SCAN, unlike the real metal; the moments lower that metal by about 8 meV per Sr atom), fcc Pd (ferromagnetic in r²SCAN, unlike the real metal; the moments lower that metal by about 10 meV per Pd atom), solid I₂ and O₂ molecules.", "Without a U, the gap in r²SCAN of a compound with moments on an open d shell can be several times too narrow."]}, "run_times": {"relaxation_and_ground_state": ["The learned potential PET-MAD, first guess at the structure, which DFT may not use (9 atoms): 14 s on 4 vCPUs (AMD EPYC).", "r²SCAN single point, 7 runs (9 atoms): from 13 s (144 k-points, light settings) to 33 s (144 k-points, spin-polarised, light settings) on 4 vCPUs (Intel Xeon), summing to 2.9 min.", "r²SCAN single point, 8 runs (spin-polarised): from 13 s (18 atoms, 96 k-points, light settings) to 26 s (18 atoms, 72 k-points, light settings) on 16 vCPUs, summing to 2.2 min.", "r²SCAN relaxation, 4 runs (9 atoms, spin-polarised): from 12 s (72 k-points, 7 steps) to 36 s (288 k-points, 2 steps) on 16 vCPUs (Intel Xeon), summing to 1.7 min.", "r²SCAN single point with band energies, 4 runs (18 atoms, spin-polarised): from 8 s (24 k-points, bands at 14 k-points) to 91 s (144 k-points, bands at 132 k-points) on 16 vCPUs, summing to 3.0 min.", "r²SCAN+SOC single point with band energies (18 atoms, 24 k-points, bands at 14 k-points): 45 s on 16 vCPUs (Intel Xeon).", "Together these used 2.2 vCPU-hours."]}}